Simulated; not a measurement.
{"formula": "Y2NiN2", "space_group": "I4/mmm", "property": "relaxed structure and formation energy", "method": {"name": "r²SCAN", "program": "dft", "known_error": "On compounds other than oxides and halides in our tests, it missed measured formation enthalpies by 0.06 eV per atom and volumes by 1.6% on average. Its competing phases and elements may have used any of our builds. Put on one zero, their energies agreed within 0.13 meV per atom in nine of ten, but about one magnetic run in fifty ended in another state."}, "notes": ["A learned potential took the relaxation's first steps, and DFT finished it. No distortion of lower symmetry was looked for, except any that an order of spins or orbitals brings, so the crystal may be unstable against one.", "The hull is built from a list of measured and predicted phases of these elements, in the same method. Most of those were relaxed by a learned potential and then loosely by DFT, which in a few left the potential's cell as it was.", "In our tests the cohesive energies of 22 transition metals missed by 0.4 eV per atom on average, and a compound carries its elements' errors in proportion.", "The states at the Fermi level are averaged over about 0.1 eV.", "Our list of phases has no other structure of this formula, so none was compared."], "caution": "Some of these results are doubtful; see the notes after them.", "values": {"formation_energy_eV_per_atom": -1.476, "energy_above_hull_meV_per_atom": 92, "cohesive_energy_eV_per_atom": 5.97, "band_gap_eV": 0.0, "states_at_fermi_level_per_eV_per_atom": 0.13, "unenhanced_sommerfeld_coefficient_mJ_per_K2_per_mol_of_atoms": 0.3, "density_g_per_cm3": 6.16, "volume_Å3_per_atom": 14.27, "magnetic_order": "none", "dimensions_of_bonding": 3, "is_polar": false, "nearest_neighbours_Å": {"Ni–N": 1.88, "Y–N": 2.31}, "neighbours": {"Y": "5 N (1 at 2.31 and 4 at 2.44 Å), 4 Ni at 3.04 Å and 9 Y (4 at 3.41, 4 at 3.45 and 1 at 3.62 Å)", "Ni": "2 N at 1.88 Å (180° apart) and 8 Y at 3.04 Å", "N": "1 Ni at 1.88 Å and 5 Y (1 at 2.31 and 4 at 2.44 Å)"}, "shortest_distances_of_other_pairs_Å": {"Ni–Ni": 3.45}, "lowest_mixture_of_other_formulas": [{"formula": "YN", "space_group": "Fm-3m", "share_of_atoms": 0.8, "formation_energy_eV_per_atom": -1.959, "structure_is_from": "the Materials Project"}, {"formula": "Ni", "share_of_atoms": 0.2}], "energy_above_that_mixture_meV_per_atom": 92}, "structure": {"cell": {"a": 3.448, "c": 12.002}, "sites": [["Y", "4e", 0, 0, 0.3491], ["Ni", "2a", 0, 0, 0], ["N", "4e", 0, 0, 0.1569]], "relaxed_in": "r²SCAN", "before_relaxation": {"source": "a calculated one from the Alexandria database", "space_group": "I4/mmm", "cell": {"a": 3.468, "c": 12.068}, "sites": [["Y", "4e", 0, 0, 0.3485], ["Ni", "2a", 0, 0, 0], ["N", "4e", 0, 0, 0.1567]]}}, "notes_on_the_results": {"notes": ["Through its 5 N, Y shares edges with 8 Y, and corners with 4 Y (Y–N–Y 177°). That count leaves out Ni.", "The formation energy is relative to hcp Y (ferromagnetic in r²SCAN, unlike the real metal; the moments lower that metal by about 40 meV per Y atom), ferromagnetic fcc Ni and N₂ molecules.", "No lower state came from starting with parallel or opposed spins.", "It has no gap, as the valence and conduction bands overlap, by at least 0.32 eV.", "Its bands, in r²SCAN, touch or overlap only slightly, and that functional can close a real gap."]}, "run_times": {"relaxation_and_ground_state": ["The learned potential PET-OMat, first guess at the structure, which DFT may not use (5 atoms): 14 s on 4 vCPUs (AMD EPYC).", "r²SCAN single point, 10 runs: from 4 s (5 atoms, 400 k-points, light settings) to 13 s (10 atoms, 196 k-points, spin-polarised, light settings) on 4 vCPUs (AMD EPYC), summing to 69 s.", "r²SCAN single point (10 atoms, 288 k-points, spin-polarised, light settings): 11 s on 16 vCPUs (AMD EPYC).", "r²SCAN relaxation (5 atoms, 512 k-points, 5 steps): 16 s on 4 vCPUs (Intel Xeon).", "r²SCAN single point with band energies, 3 runs (5 atoms, 800 k-points): from 6 s (bands at 13 k-points) to 17 s (bands at 283 k-points) on 4 vCPUs, summing to 30 s.", "r²SCAN single point with band energies (5 atoms, 800 k-points, bands at 848 k-points): 5 s on 16 vCPUs (AMD EPYC).", "Together these used 13 vCPU-minutes."]}}